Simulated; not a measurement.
{"formula": "CuMnRhO6", "space_group": "P-31c", "property": "band gap", "method": {"name": "HSE06, without phonons or spin–orbit coupling", "program": "The DFT code, with its own PAW data", "known_error": "In our tests on 44 magnetic insulators of 3d metals, HSE06 missed the measured gap, mostly an edge of absorption, by 0.7 eV on average, and was usually too wide."}, "notes": ["The remaining notes are on the crystal's structure and ground state.", "r²SCAN binds monovalent Cu in oxides too weakly against divalent Cu and the metal, by about 0.1 eV for each Cu atom in our test against measurement. So it makes Cu₂O unstable against CuO and Cu, though the real one is stable.", "r²SCAN can choose the wrong magnetic order, or give one to a crystal that really has none."], "caution": "Some of these results are doubtful; see the notes after them.", "values": {"band_gap_eV": 0.5, "gap_type": null, "least_direct_gap_eV": null}, "structure": {"cell": {"a": 4.889, "c": 8.469}, "sites": [["Cu", "2b", 0, 0, 0], ["Mn", "2c", "1/3", "2/3", 0.25], ["Rh", "2d", "2/3", "1/3", 0.25], ["O", "12i", 0.0101, 0.3527, 0.1273]], "relaxed_in": "r²SCAN", "starting_structure": "a calculated one from the Alexandria database"}, "ground_state": {"method": "r²SCAN", "program": "dft", "energy_above_hull_meV_per_atom": 137, "band_gap_eV": 0.06, "magnetic_order": "antiferromagnetic", "kind_of_order_is_decided_in_this_method": false}, "notes_on_the_results": {"notes": ["The band edges were sought over the whole zone, but the least direct gap wasn't.", "HSE06's state is the lowest that the DFT code found in a search among other orbitals, spin states and valences, in the ground state's cell and magnetic order.", "It lies 2.3 meV per atom below the state that HSE06 reaches without a search, which has no gap.", "Atoms of O whose moments are alike in size in r²SCAN, at about 0.29 μB, have from 0.25 to 0.45 μB in it.", "Its electrons have less symmetry than the structure, which wasn't relaxed in that state.", "A distortion would probably widen the gap.", "The search can miss a lower state, and doesn't try orders of the charges or orbitals that need a larger cell.", "The gap is from a k-mesh of 48 points, and changes by under 1% on one of 144.", "HSE06 can hold up moments and open a false gap in a compound of a 4d or 5d metal that is really a metal, as many ruthenates and molybdates are.", "The remaining notes are on the crystal's structure and ground state.", "The magnetic order is undecided, since the lowest states are too close to rank with confidence.", "The Cu, Mn and Rh ions lie on a symmetry axis and, by a rough count from the net moment, may have their d level partly filled, and no run started from a Jahn–Teller distortion that alternates from ion to ion. So r²SCAN could have missed a gap that needs such a distortion, or an order of the orbitals or charges.", "In its magnetic order, a distortion shifts atoms by up to 0.06 Å, which is averaged out in the structure that is given.", "The ground state leaves out spin–orbit coupling, which is strong on Rh, and can change or remove the moments, and with them the order and any gap."]}, "run_times": {"this_property": ["HSE06 single point (18 atoms, 48 k-points, spin-polarised): 41 s on 16 vCPUs (Intel Xeon).", "HSE06 search for a lower state of the electrons (18 atoms, 48 k-points, spin-polarised): 16 min on 16 vCPUs (Intel Xeon).", "HSE06 single point with a search for the band edges (18 atoms, 48 k-points, spin-polarised): 2.3 min on 16 vCPUs (Intel Xeon).", "HSE06 single point with a search for the band edges, on a denser k-mesh (18 atoms, 144 k-points, spin-polarised): 4.0 min on 16 vCPUs (Intel Xeon).", "Together these used 6.0 vCPU-hours."]}}